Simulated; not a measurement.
{"formula": "CsTl2FeCl5", "space_group": "I4/mcm", "property": "magnetic ground state among collinear orders", "method": {"name": "r²SCAN+U+rVV10 (U = 2.5 eV on Fe)", "program": "dft", "known_error": "On oxides and halides with a U in our tests, it told rightly whether a magnet has a net moment or is an antiferromagnet in 158 of 184, missed measured ordered moments by 0.3 μB on average, and gave an order to 10 of 11 that really have none. Its competing phases and elements may have used any of our builds. Put on one zero, their energies agreed within 0.13 meV per atom in nine of ten, but about one magnetic run in fifty ended in another state."}, "notes": ["The moments are spins alone, and a site's is that within a sphere whose radius is about 0.4 of its atom's shortest bond.", "A label such as Cl2 counts that element's sites, in the structure's order.", "The values with spin–orbit coupling rest on a further run, with no atom moved and the spins started along c. All the others leave it out.", "In our tests on five chlorides and bromides, the gap in r²SCAN with a U was up to 1.5 eV too narrow."], "caution": "Some of these results are doubtful; see the notes after them.", "structure": {"cell": {"a": 8.475, "c": 14.641}, "sites": [["Cs", "4a", 0, 0, 0.25], ["Tl", "8h", 0.161, 0.661, 0], ["Fe", "4b", 0, 0.5, 0.25], ["Cl", "4c", 0, 0, 0], ["Cl", "16l", 0.1489, 0.6489, 0.3505]], "relaxed_in": "r²SCAN+U+rVV10 (U = 2.5 eV on Fe)", "starting_structure": "a calculated one from the Alexandria database"}, "values": {"magnetic_order": "antiferromagnetic", "kind_of_order_is_decided_in_this_method": true, "net_moment_μB_per_formula_unit": 0.0, "site_moments_μB": {"Fe": [3.48, -3.48], "Cl2": [0.04, -0.04]}, "with_spin_orbit": {"sizes_of_spin_moments_μB": {"Fe": 3.48}}, "without_it_on_the_same_k_points": {"sizes_of_spin_moments_μB": {"Fe": 3.48}}, "list_of_orders": [{"order": "the ground state's order (spins opposed in all of the Fe–Fe pairs at 5.99 Å and all at 7.32 Å)", "energy_meV_per_magnetic_atom": -0.8}, {"order": "spins opposed in all of the Fe–Fe pairs at 5.99 Å and none at 7.32 Å", "energy_meV_per_magnetic_atom": -0.8}, {"order": "spins opposed in half of the Fe–Fe pairs at 5.99 Å and all at 7.32 Å", "energy_meV_per_magnetic_atom": -0.7}, {"order": "spins opposed in none of the Fe–Fe pairs at 5.99 Å and all at 7.32 Å", "energy_meV_per_magnetic_atom": -0.6}, {"order": "parallel spins", "energy_meV_per_magnetic_atom": 0}]}, "ground_state": {"method": "r²SCAN+U+rVV10", "program": "dft", "energy_above_hull_meV_per_atom": 24}, "notes_on_the_results": {"notes": ["By their coarse meshes of k-points, the list's energies can be several meV off.", "The lowest orders that were compared lie within 1 meV per magnetic atom of each other, so in this method the crystal would order only below about 10 K, if at all, unless other pairs of spins couple more strongly.", "Spins are opposed in all of the Fe–Fe pairs at 5.99 Å and in all at 7.32 Å. The spins form alternating (101) layers, 3.7 Å apart.", "This is the lowest state found from eight collinear starts. The list's distances and energies, per Fe, are from rougher runs with fewer k-points, on the structure relaxed from parallel spins. With the full k-points, and relaxed only where that promised a gain, this state lies 0.8 meV per Fe below parallel spins. Relaxing this order promised next to no gain, so its structure is the one to which the parallel start relaxed. The list leaves out further states, from −0.6 up.", "The electrons with a U may settle in several states, and this is the lowest that a search found in this cell."]}}